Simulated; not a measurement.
{"formula": "C16H20O3", "space_group": "P-1", "property": "Bader charges", "method": {"name": "r²SCAN+rVV10, with Bader's analysis of the density", "program": "our DFT code", "known_error": "In our tests on over 100 crystals, our DFT code's and VASP's mean charges of an element differed by 0.01 e in the median, and by about 0.3 e at most, in perchlorates, where our DFT code's match a calculation with all the electrons."}, "notes": ["Sites are numbered by element in the order of the structure's list, and are given only where an element's atoms differ by 0.05 e or more.", "A Bader charge is not an oxidation state: in a salt it's usually smaller, and in an alloy it also counts how the atoms share the space.", "Our own script averages the atoms' charges, and gives any maximum of the density on a bond between two like atoms of a non-metal or metalloid to those atoms.", "The remaining notes are on the crystal's structure and ground state.", "In a crystal of molecules, the gap in r²SCAN+rVV10 was typically 35 to 45% narrower than by G₀W₀ in our tests."], "values": {"mean_charges_e": {"C": 0.14, "H": 0.06, "O": -1.18}, "charges_of_unlike_sites_e": {"C1": -0.04, "C2": 0.03, "C3": -0.01, "C4": -0.04, "C5": -0.05, "C6": 0.53, "C7": -0.01, "C8": 0.06, "C9": -0.02, "C10": -0.03, "C11": -0.02, "C12": -0.03, "C13": 0.94, "C14": 0.43, "C15": 0.56, "C16": -0.03, "H1": 0.07, "H2": 0.01, "H3": 0.02, "H4": 0.03, "H5": -0.01, "H6": 0.03, "H7": 0.07, "H8": 0.03, "H9": 0.03, "H10": 0.03, "H11": 0.0, "H12": 0.03, "H13": 0.01, "H14": 0.11, "H15": 0.07, "H16": 0.04, "H17": 0.02, "H18": 0.03, "H19": 0.03, "H20": 0.63, "O1": -1.16, "O2": -1.22, "O3": -1.17}, "mean_basin_volumes_Å3": {"C": 9.4, "H": 6.4, "O": 15.4}}, "structure": {"cell": {"a": 7.992, "b": 8.562, "c": 10.542, "alpha": 69.08, "beta": 79.37, "gamma": 91.15}, "sites": [["C", "2i", -0.0104, 0.2379, 0.41], ["C", "2i", 0.0406, 0.7639, 0.9435], ["C", "2i", 0.0375, 0.2385, 0.2696], ["C", "2i", 0.0828, 0.7509, 0.8148], ["C", "2i", 0.1032, 0.1996, 0.4966], ["C", "2i", 0.1286, 0.2067, 0.0107], ["C", "2i", 0.1672, 0.7446, 0.0352], ["C", "2i", 0.1873, 0.7204, 0.5408], ["C", "2i", 0.1977, 0.5316, 0.616], ["C", "2i", 0.2071, 0.2175, 0.2175], ["C", "2i", 0.2377, 0.7635, 0.3849], ["C", "2i", 0.252, 0.201, 0.0898], ["C", "2i", 0.2755, 0.1698, 0.452], ["C", "2i", 0.3314, 0.163, 0.8341], ["C", "2i", 0.3446, 0.2232, 0.2967], ["C", "2i", 0.4163, 0.409, 0.2492], ["H", "2i", 0.0645, 0.1816, 0.6052], ["H", "2i", 0.1005, 0.4593, 0.5938], ["H", "2i", 0.1322, 0.6283, 0.1263], ["H", "2i", 0.1686, 0.8469, 0.0742], ["H", "2i", 0.1607, 0.6846, 0.3512], ["H", "2i", 0.1781, 0.495, 0.7282], ["H", "2i", 0.2151, 0.7354, 0.7787], ["H", "2i", 0.2254, 0.8945, 0.3251], ["H", "2i", 0.2803, 0.7903, 0.5698], ["H", "2i", 0.295, 0.7396, 0.9795], ["H", "2i", 0.3221, 0.4958, 0.5781], ["H", "2i", 0.3164, 0.4891, 0.2649], ["H", "2i", 0.3713, 0.7408, 0.3592], ["H", "2i", 0.3294, 0.1487, 0.736], ["H", "2i", 0.3825, 0.1801, 0.0551], ["H", "2i", 0.3757, 0.0505, 0.9034], ["H", "2i", 0.4169, 0.2729, 0.8177], ["H", "2i", 0.4753, 0.4523, 0.139], ["H", "2i", 0.5131, 0.4161, 0.3081], ["H", "2i", 0.4887, 0.9367, 0.6443], ["O", "2i", 0.1601, 0.1845, 0.8885], ["O", "2i", 0.3744, 0.1136, 0.5313], ["O", "2i", 0.4802, 0.1299, 0.2683]], "relaxed_in": "r²SCAN+rVV10", "starting_structure": "a measured one from the Crystallography Open Database"}, "ground_state": {"method": "r²SCAN+rVV10", "program": "our DFT code", "energy_above_hull_meV_per_atom": 151, "magnetic_order": "none"}, "notes_on_the_results": {"notes": ["The remaining notes are on the crystal's structure and ground state.", "Its volume ends 9% smaller than in the measured structure from which it began. The calculation leaves out thermal and zero-point expansion."]}, "run_times": {"this_property": ["Our DFT code, r²SCAN+rVV10 single point with Bader charges (78 atoms, 75 k-points): 47 s on 16 vCPUs (AMD EPYC)."]}}